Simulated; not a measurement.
{"property": "core-level binding energies and their shifts (XPS)", "surface": "bare Si₀.₅Ge₀.₅(100), with buckled dimers (p(2×2))", "species": "ZrCl4 (zirconium tetrachloride), adsorbed whole. Its Zr is bonded to 2 Ge of the surface; 2 of its Cl are each bonded to 1 Si of the surface.", "structure_from": "r²SCAN+rVV10 in our DFT code relaxed it, after a search with a learned potential. It's the lowest structure found in which the adsorbate stays whole, and its reactions, which may lead lower, weren't searched for. In that functional it lies at -1.61 eV from the clean slab and the free adsorbate.", "series": ["Core levels after adsorption of compounds of Zr on bare Si₀.₅Ge₀.₅(100), with buckled dimers (p(2×2)), changing the ligands", "Core levels after adsorption of the compounds MCl4 on bare Si₀.₅Ge₀.₅(100), with buckled dimers (p(2×2)), changing the central atom M", "Core levels after adsorption of ZrCl4 on the bare (100) faces of group IV, changing the crystal", "Core levels after adsorption of ZrCl4 on Si₀.₅Ge₀.₅(100), changing how the surface is ended"], "slab": "The slab was cut from the bulk crystal, with 7 atomic layers and an H-capped back. The lowest 2 layers and their H are held. Here its cell has 28 Si, 28 Ge, 16 H, Zr and 4 Cl in all, on 1.22 nm², which makes 0.82 of the added species per nm². The alloy is one random arrangement, with each layer half Ge and every dimer Si–Ge, whereas Ge gathers at a real face.", "definition": "A binding energy is the energy that takes one electron out of that atom's core shell, with the other electrons relaxed and the nuclei held, as in the main line of an X-ray photoelectron spectrum (XPS). It counts from the clean face's vacuum level, with the substrate's own lines held where they are on the clean face, as spectra are aligned in practice. A measured spectrum counts from the sample's Fermi level, and so lies several eV lower, so it's the distances between the lines here, the substrate's included, that compare with one. A shift is this line less the other, so that a positive one is a higher binding energy. Its initial-state part is the change in the depth of the shell's Kohn–Sham level without a hole, and its final-state part is the rest, which is negative where the hole is better screened. Satellites, multiplets and vibrations are left out.", "method": "Plane-wave PAW DFT in VASP 6.6.1, in r²SCAN, HSE06 and PBEsol, all on that one structure, with a cutoff of 450 eV, real-space projectors, Gaussian smearing of 0.05 eV, a shifted 2×2 mesh, and the Coulomb kernel cut off across the vacuum. The PAW files are Si_GW, Ge_d, H, Zr_sv and Cl_GW. Each energy is the difference of two self-consistent total energies, with and without the hole (ΔSCF). The hole is spherical and has no spin, and the rest of the core is frozen. The runs have no spin. The electron leaves the slab. Our own classical correction turns the thin slab, with a hole in every cell, into a thick solid with one hole. It treats the hole as a charge in a layered dielectric (after Komsa and Pasquarello, Phys. Rev. Lett. 110, 095505, 2013), whose permittivity is the slab's own answer to a field in r²SCAN. With a hole the bands' fillings are held, with few or no empty bands, so VASP's warnings of too few bands and of their order are expected. The energy is minimised until a step gains under 3 meV, or for at most 16 steps (twice, if those still gain over 30), in PBEsol from the ground state's orbitals, and then in each other functional from the last one's. That aims at the state which grows out of the ground state, though where the hole pulls an empty level down, electrons can drift into it. Ge's 3d shell is in the valence, so a hole in its 3p shell stands in for one in 3d. HSE06 took one point of that mesh, plus r²SCAN's change from there to the whole mesh. Charges are Bader's, from critic2, and count the hole's own. They're only a rough guide to a shift, since a hole makes its atom's basin swell, and the border between two atoms of one element moves easily. So a species' gain of Bader electrons overstates what the hole draws from the slab, most of all where its atom is bonded to the surface. A bond here is a distance within about 0.4 Å of the sum of two covalent radii.", "scale": "The calculation gives only differences, so each functional is made to match one measured line of each element, which no shift depends on: Zr 3d5/2 at 178.8 eV from the Fermi level in zirconium (as given by the X-Ray Data Booklet), with HSE06 made to match r²SCAN on ZrCl4 gas instead; Cl 2p3/2 at 207.39 eV in HCl gas (as given by Beach, 1985); Si 2p3/2 at 107.1 eV in SiH4 gas (our estimate from the 107.3 eV that Ozaki et al., 2016 give for Si 2p, which we take for the doublet's centre); Ge 3d5/2 at 36.85 eV in GeH4 gas (our estimate from the unresolved doublet's 36.9 eV in Perry and Jolly, 1973, on a later calibration). ", "known_errors": "Our lab check was on bare and ended faces of Si, Ge, diamond and SiC, small organic molecules on Si and Ge, and bare III–V faces. r²SCAN missed 31 measured shifts between two lines of one element in one sample by 0.12 eV on average, or 25% of their mean size (HSE06 by 0.12 eV and PBEsol by 0.14 eV), and by 0.6 at most, and had the right sign in 24 of the 25 of 0.2 eV or more. It missed 6 distances between lines of unlike elements by 0.17 eV on average, or 0.06% (HSE06 by 0.16 eV and PBEsol by 0.24 eV), and by 0.3 at most. In a change of those from one species or surface to another it missed by 0.23 eV, or 25% of the changes' mean size. That met our own marks. It had no case like this one, with such a species on this sort of substrate, so these values' errors may be larger. A transition metal's own line in a compound is less sure: r²SCAN missed 6 measured shifts of Ti, Cr, Fe and Co between gases by 0.45 eV on average, or 18% (HSE06 by 0.30 eV). The scale of Zr is set in a metallic crystal, and carries over to other materials less well. On such scales r²SCAN's binding energies of gases were off from measurements by -0.1 to +0.1 eV for Sn, -1.2 to -0.3 eV for Ti, -1.1 to -0.3 eV for Cr, +0.3 to +0.4 eV for Fe and +0.2 to +0.9 eV for Co (at most 0.3%), and no other element was tested. A distance between such a line and another element's has that error too, and shifts between like compounds should be surer. On the molecules by which we chose the PAW files, r²SCAN's shifts differed on average from those of all-electron PySCF, whose whole core relaxes, by 0.05 eV for Zr (2%; 4 molecules; 0.05 eV in the final-state part alone), 0.09 eV for Cl (3%; 7 molecules; 0.03 eV in the final-state part alone), 0.18 eV for Si (7%; 6 molecules; 0.11 eV in the final-state part alone) and 0.04 eV for Ge (1%; 5 molecules; 0.10 eV in the final-state part alone). In tests on a few insulators and semiconductors, a line moved by 0.03 eV on average and 0.16 at most with the holes twice as far apart, at the same coverage (21 holes, in PBEsol); by 0.03 eV on average and 0.10 at most with a thicker slab (9 holes, in PBEsol); by 0.01 eV on average and 0.08 at most with a finer k-mesh (15 holes, in PBEsol); by 0.03 eV on average and 0.13 at most with a cutoff of 600 eV and exact projectors (9 holes, in r²SCAN). Between our thin slabs of one compound, the distance of the substrate's own lines from each other varies by up to about 0.4 eV (0.7 in SrTiO₃). No shift of a surface species from a free molecule was checked against measurements, and such a one also has the error of the face's vacuum level. The lines are for this coverage, and include the field of the species in the other cells. In three PBEsol tests outside metals, a quarter of the coverage moved a line by 0.14 to 0.37 eV, or 14 to 27% of the species' change to the vacuum level. A line also depends on its structure: bonds 0.02 Å shorter moved one molecule's Hf 4f by 0.22 eV.", "substrate": {"about": "Its own lines are of a hole on one atom near the clean slab's middle, which is only 4 Å under its outermost atoms, moved by their initial-state shifts to the mean of that element's atoms there.", "binding_energy_eV": {"Si 2p3/2": {"r²SCAN": 104.21, "HSE06": 104.23, "PBEsol": 104.29}, "Ge 3d5/2": {"r²SCAN": 33.92, "HSE06": 33.94, "PBEsol": 33.93}}, "standard_deviation_of_those_atoms'_levels_in_r²SCAN_eV": {"Si": 0.13, "Ge": 0.08}, "electronic_permittivity_in_the_slab's_middle_in_r²SCAN": 13.9, "change_of_the_vacuum_level_from_the_clean_face's_in_r²SCAN_eV": 0.36}, "lines": [{"line": "Zr 3d5/2", "atom": "Zr1", "which_is": "Zr in ZrCl4, bonded to 4 Cl, and to 2 Ge of the surface", "atoms_like_it_with_itself": 1, "bond_lengths_ang": {"Cl": [2.34, 2.34, 2.59, 2.59], "surface Ge": [2.96, 2.97]}, "height_over_the_clean_face's_outermost_heavy_atom_ang": 1.9, "doubt": "Its energy was slow to settle, probably as electrons drifted into a level that the hole pulls down. So every functional's value may include some or all of that transfer, and a measured line may be split, or lie higher. ", "binding_energy_eV": {"r²SCAN": 186.62, "HSE06": 186.61, "PBEsol": 186.17}, "shifts": [{"from": "free ZrCl4's Zr bonded to 4 Cl", "eV": {"r²SCAN": -2.73, "HSE06": -2.74, "PBEsol": -2.79}, "initial-state_part_in_r²SCAN_eV": 0.15, "final-state_part_in_r²SCAN_eV": -2.88}], "in_r²SCAN": {"bader_charge_without_and_with_the_hole_e": [2.2, 1.91], "species'_gain_of_bader_electrons_with_the_hole": 0.81, "correction_for_the_hole's_images_already_included_eV": 2.5}}, {"line": "Cl 2p3/2", "atom": "Cl2", "which_is": "Cl in ZrCl4, bonded to Zr, and to Si of the surface", "atoms_like_it_with_itself": 2, "bond_lengths_ang": {"Zr": [2.59], "surface Si": [2.26]}, "height_over_the_clean_face's_outermost_heavy_atom_ang": 1.4, "binding_energy_eV": {"r²SCAN": 204.64, "HSE06": 204.6, "PBEsol": 204.52}, "shifts": [{"from": "free ZrCl4's Cl bonded to Zr", "eV": {"r²SCAN": -1.36, "HSE06": -1.43, "PBEsol": -1.49}, "initial-state_part_in_r²SCAN_eV": 0.77, "final-state_part_in_r²SCAN_eV": -2.13}], "in_r²SCAN": {"bader_charge_without_and_with_the_hole_e": [-0.71, -0.05], "species'_gain_of_bader_electrons_with_the_hole": 0.26, "correction_for_the_hole's_images_already_included_eV": 2.56}}, {"line": "Cl 2p3/2", "atom": "Cl3", "which_is": "Cl in ZrCl4, bonded to Zr", "atoms_like_it_with_itself": 2, "bond_lengths_ang": {"Zr": [2.34]}, "height_over_the_clean_face's_outermost_heavy_atom_ang": 3.5, "binding_energy_eV": {"r²SCAN": 203.44, "HSE06": 203.42, "PBEsol": 203.41}, "shifts": [{"from": "free ZrCl4's Cl bonded to Zr", "eV": {"r²SCAN": -2.56, "HSE06": -2.61, "PBEsol": -2.6}, "initial-state_part_in_r²SCAN_eV": -0.57, "final-state_part_in_r²SCAN_eV": -1.99}], "in_r²SCAN": {"bader_charge_without_and_with_the_hole_e": [-0.57, 0.06], "species'_gain_of_bader_electrons_with_the_hole": 0.43, "correction_for_the_hole's_images_already_included_eV": 2.89}}, {"line": "Si 2p3/2", "atom": "Si4", "which_is": "surface Si bonded to Si and 2 Ge, and to Cl of the species", "atoms_like_it_with_itself": 1, "bond_lengths_ang": {"Si": [2.33], "Ge": [2.39, 2.47], "species Cl": [2.26]}, "height_over_the_clean_face's_outermost_heavy_atom_ang": -0.7, "binding_energy_eV": {"r²SCAN": 104.88, "HSE06": 104.96, "PBEsol": 104.89}, "shifts": [{"from": "the substrate's own line", "eV": {"r²SCAN": 0.67, "HSE06": 0.73, "PBEsol": 0.6}, "initial-state_part_in_r²SCAN_eV": 0.59, "final-state_part_in_r²SCAN_eV": 0.08}], "in_r²SCAN": {"bader_charge_without_and_with_the_hole_e": [0.37, -0.38], "correction_for_the_hole's_images_already_included_eV": 2.4}}, {"line": "Ge 3d5/2", "atom": "Ge5", "which_is": "surface Ge bonded to 2 Si and Ge, and to Zr of the species", "atoms_like_it_with_itself": 2, "bond_lengths_ang": {"Si": [2.45, 2.47], "Ge": [2.5], "species Zr": [2.97]}, "height_over_the_clean_face's_outermost_heavy_atom_ang": -0.2, "binding_energy_eV": {"r²SCAN": 33.46, "HSE06": 33.53, "PBEsol": 33.51}, "shifts": [{"from": "the substrate's own line", "eV": {"r²SCAN": -0.46, "HSE06": -0.4, "PBEsol": -0.41}, "initial-state_part_in_r²SCAN_eV": -0.44, "final-state_part_in_r²SCAN_eV": -0.02}], "in_r²SCAN": {"bader_charge_without_and_with_the_hole_e": [-0.28, -0.67], "correction_for_the_hole's_images_already_included_eV": 2.41}}, {"line": "Si 2p3/2", "atom": "Si6", "which_is": "surface Si bonded to 2 Si and Ge, and to Cl of the species", "atoms_like_it_with_itself": 1, "bond_lengths_ang": {"Si": [2.34, 2.35], "Ge": [2.47], "species Cl": [2.26]}, "height_over_the_clean_face's_outermost_heavy_atom_ang": -0.7, "binding_energy_eV": {"r²SCAN": 104.88, "HSE06": 104.96, "PBEsol": 104.89}, "shifts": [{"from": "the substrate's own line", "eV": {"r²SCAN": 0.67, "HSE06": 0.74, "PBEsol": 0.6}, "initial-state_part_in_r²SCAN_eV": 0.56, "final-state_part_in_r²SCAN_eV": 0.11}], "in_r²SCAN": {"bader_charge_without_and_with_the_hole_e": [0.24, -0.58], "correction_for_the_hole's_images_already_included_eV": 2.4}}], "agreement_of_the_functionals": {"shifts_whose_sign_they_agree_on": 6, "shifts_whose_sign_they_disagree_on": 0, "their_mean_span": "0.09 eV, or 7% of the shifts' mean size"}, "clean_face's_top_atoms'_binding_energies_in_r²SCAN_eV": ["Ge bonded to Si and 2 Ge, 0.0 Å deep: 33.40", "Si bonded to 3 Ge, 0.9 Å deep: 104.36", "Ge bonded to 2 Si and Ge, 0.0 Å deep: 33.38", "Ge bonded to 3 Si, 0.1 Å deep: 33.32", "Si bonded to Si and 2 Ge, 0.9 Å deep: 104.31", "Si bonded to 2 Si and Ge, 0.9 Å deep: 104.28", "Ge bonded to Si and 3 Ge, 1.5 Å deep: 33.81", "Si bonded to Si and 3 Ge, 1.6 Å deep: 104.17"], "structure": {"about": "In Å, with z along the outward normal. The atoms with lines are numbered, and the rest of the species and the slab's nearest atoms follow.", "cell_ang": [[11.067, 0.0, 0.0], [0.0, 11.067, 0.0], [0.0, 0.0, 24.0]], "atoms": ["Zr1 0.00 0.00 0.00", "Cl2 -2.54 0.17 -0.49", "Cl3 -0.32 1.67 1.62", "Si4 2.22 0.55 -2.59", "Ge5 0.38 2.11 -2.06", "Si6 -2.22 -0.51 -2.63", "Cl 2.54 -0.15 -0.46", "Cl 0.29 -1.70 1.59", "Si 1.31 -1.29 -3.69", "Si -1.27 1.34 -3.70", "Si -4.15 -1.54 -3.48", "Ge 4.20 1.57 -3.45", "Ge -0.37 -2.06 -2.09", "Ge 1.36 4.01 -3.36", "Ge -2.76 -2.71 -5.04", "Ge 2.79 2.80 -5.03", "Si 0.02 0.02 -5.14"]}, "run_times": ["the ground state of a slab in VASP, in PBEsol and then r²SCAN, with its answer to a field (77 atoms): 1,024 s on 16 vCPUs (AMD EPYC).", "the ground state of a slab in VASP, in PBEsol and then r²SCAN and then HSE06 (77 atoms): 2,231 s on 16 vCPUs (AMD EPYC).", "a core hole of a slab in VASP, in PBEsol and then r²SCAN, 6 runs (77 atoms): 342 to 708 s each on 16 vCPUs (AMD EPYC, Intel Xeon).", "a core hole of a slab in VASP, in PBEsol and then r²SCAN and then HSE06, 6 runs (77 atoms): 698 to 1,175 s each on 16 vCPUs (AMD EPYC, Intel Xeon)."]}